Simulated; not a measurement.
{"formula": "La2MgZn4Al3", "space_group": "P-4m2", "property": "relaxed structure and formation energy", "method": {"name": "r²SCAN", "program": "dft", "known_error": "On alloys and other crystals with few anions or none in our tests, it missed measured formation enthalpies by 0.05 eV per atom and volumes by 1.5% on average. Its competing phases and elements may have used any of our builds. Put on one zero, their energies agreed within 0.13 meV per atom in nine of ten, but about one magnetic run in fifty ended in another state."}, "notes": ["A learned potential took the relaxation's first steps, and DFT finished it. No distortion of lower symmetry was looked for, except any that an order of spins or orbitals brings, so the crystal may be unstable against one.", "The hull is built from a list of measured and predicted phases of these elements, in the same method. Most of those were relaxed by a learned potential and then loosely by DFT, which in a few left the potential's cell as it was.", "The states at the Fermi level are averaged over about 0.1 eV.", "A label such as Zn1 counts that element's sites, in the structure's order.", "Our list of phases has no other structure of this formula, so none was compared."], "values": {"formation_energy_eV_per_atom": -0.431, "energy_above_hull_meV_per_atom": 18, "cohesive_energy_eV_per_atom": 3.05, "band_gap_eV": 0.0, "states_at_fermi_level_per_eV_per_atom": 0.36, "unenhanced_sommerfeld_coefficient_mJ_per_K2_per_mol_of_atoms": 0.84, "density_g_per_cm3": 5.19, "volume_Å3_per_atom": 20.64, "magnetic_order": "none", "dimensions_of_bonding": 3, "is_polar": false, "nearest_neighbours_Å": {"Zn–Al": 2.5, "Mg–Zn": 2.66, "La–Al": 3.31}, "neighbours": {"La": "6 Al (4 at 3.31 and 2 at 3.58 Å), 8 Zn (4 at 3.36 and 4 at 3.37 Å) and 2 Mg at 3.58 Å", "Mg": "4 Zn at 2.66 Å, 4 Al at 3.09 Å and 4 La at 3.58 Å [distorted cuboctahedron]", "Zn1 and Zn2": "4 Al at 2.58 Å, 4 Zn at 3.09 Å and 4 La at 3.37 Å [distorted cuboctahedron]", "Zn3": "3 Al (1 at 2.50 and 2 at 2.66 Å), 2 Mg at 2.66 Å and 4 La at 3.36 Å", "Al1": "4 Zn at 2.66 Å, 4 Mg at 3.09 Å and 4 La at 3.58 Å [distorted cuboctahedron]", "Al2": "5 Zn (1 at 2.50 and 4 at 2.58 Å) and 4 La at 3.31 Å"}, "lowest_mixture_of_other_formulas": [{"formula": "LaZn2Al2", "space_group": "I4/mmm", "share_of_atoms": 0.75, "formation_energy_eV_per_atom": -0.507, "structure_is_from": "the Materials Project"}, {"formula": "LaMgZn2", "space_group": "Fm-3m", "share_of_atoms": 0.172, "formation_energy_eV_per_atom": -0.341, "structure_is_from": "the Materials Project"}, {"formula": "LaMg8Zn4", "space_group": "I4/mmm", "share_of_atoms": 0.045, "formation_energy_eV_per_atom": -0.171, "structure_is_from": "Alexandria"}, {"formula": "La2Mg17", "space_group": "P6_3/mmc", "share_of_atoms": 0.033, "formation_energy_eV_per_atom": -0.093, "structure_is_from": "the Materials Project"}], "energy_above_that_mixture_meV_per_atom": 18}, "structure": {"cell": {"a": 4.371, "c": 10.799}, "sites": [["La", "2g", 0, 0.5, 0.2627], ["Mg", "1a", 0, 0, 0], ["Zn", "1c", 0.5, 0.5, 0.5], ["Zn", "1d", 0, 0, 0.5], ["Zn", "2g", 0, 0.5, 0.8592], ["Al", "1b", 0.5, 0.5, 0], ["Al", "2g", 0, 0.5, 0.6276]], "relaxed_in": "r²SCAN", "before_relaxation": {"source": "a calculated one from the Alexandria database", "space_group": "P-4m2", "cell": {"a": 4.386, "c": 10.875}, "sites": [["La", "2g", 0, 0.5, 0.2628], ["Mg", "1a", 0, 0, 0], ["Zn", "1c", 0.5, 0.5, 0.5], ["Zn", "1d", 0, 0, 0.5], ["Zn", "2g", 0, 0.5, 0.8589], ["Al", "1b", 0.5, 0.5, 0], ["Al", "2g", 0, 0.5, 0.6283]]}}, "notes_on_the_results": {"notes": ["The formation energy is relative to double hcp La, hcp Mg, hcp Zn and fcc Al.", "No lower state came from starting with parallel or opposed spins."]}, "run_times": {"relaxation_and_ground_state": ["The learned potential PET-MAD, first guess at the structure, which DFT may not use (10 atoms): 12 s on 4 vCPUs (AMD EPYC).", "r²SCAN single point, 8 runs (10 atoms): from 8 s (196 k-points, light settings) to 31 s (192 k-points, spin-polarised, light settings) on 4 vCPUs, summing to 2.5 min.", "r²SCAN single point, 4 runs (20 atoms, spin-polarised, light settings): from 13 s (98 k-points) to 19 s (96 k-points) on 16 vCPUs (AMD EPYC), summing to 60 s.", "r²SCAN relaxation, 2 runs (10 atoms): 7 s (196 k-points, 5 steps) and 7 s (432 k-points, 3 steps) on 16 vCPUs (AMD EPYC).", "r²SCAN single point with band energies (10 atoms, 256 k-points, bands at 121 k-points): 12 s on 16 vCPUs (AMD EPYC).", "Together these used 34 vCPU-minutes."]}}